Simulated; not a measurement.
{"material": "amorphous GaScO₃ on GaN", "family": "amorphous insulators on GaN and silicon carbide", "design": {"channel": "GaN", "host": "Ga", "guest": "Sc", "share": 0.5, "nitrogen": 0}, "what": "one cell of amorphous GaScO₃", "formula": "Ga23Sc23O69", "method": "Quenched from the melt with the learned potential PET-MAD, which also gave the vibrations, and relaxed with its cell in r²SCAN (our DFT code). The gap with vibrations is from one snapshot, so its difference from the gap at rest is noisy. A gap is at Γ. It passes over one filled level for every 20 anions, and up to as many empty ones that are spread over fewer than ten atoms. The optical permittivity is from r²SCAN in VASP.", "check_against_measurements": {"summary": "Barriers for holes were compared with 18 photoemission values from three groups, mostly of simple oxides on GaN. A change of insulator within one group's values was 0.63 eV off, against 1.03 eV for predicting no change, but among the metal oxides alone it was hardly better than predicting no change. Barriers for electrons failed the same check (1.6 eV off, no better than no change), and oxynitrides, the interface's own dipole and the other properties are unchecked.", "properties": {"barrier for holes": {"bar": "missed, with an error in a change of 0.63 eV, where 0.5 was allowed and predicting no change gives 1.03", "least_change_taken_as_resolved": "0.65 eV"}}, "failed": {"barrier for electrons": "an error in a change of 1.63 eV, against a bar of 0.50 and 1.60 for predicting no change"}}, "known_limit": "Against 12 measured cases on GaN and SiC, ten of this method's conduction edges were within about 0.8 eV, as often high as low. MgO's was about 3 eV too low, and that of an oxide of Al and Ti 1.5 eV too high. So a change in the barrier for electrons between insulators was no better than predicting none.", "caveats": ["By our own rule, a cell is partly crystallised if its cations' strongest Bragg peak is over half a perfect crystal's. Glassy ones have 0.15 to 0.4 of it, and some lie between.", "The hybrid's gaps of these glasses can miss those of real films by about 2 eV either way. Silica's is 9.9 eV against a measured 8.9 (Afanas'ev and Stesmans, 2000), and MgO's barriers on GaN are 2.3 eV for holes and 0.1 for electrons, against a measured 1.2 and 2.8 (Supardan and colleagues, 2019)."], "quench_ps": 14.1, "partly_crystallised": false, "density_g_cm3": 4.203, "optical_permittivity_zz": 3.67, "gap_ev": {"r2scan": 3.694, "hse06": 4.792, "dielectric_dependent_pbe0": 5.752, "dielectric_dependent_pbe0_with_vibrations": 5.282}, "cations": {"Ga": {"anions_around": 4.174, "median_bond_angstrom": 1.858}, "Sc": {"anions_around": 5.826, "median_bond_angstrom": 2.121}}, "largest_force_left_ev_angstrom": 0.046, "structure_from_learned_potential": {"lattice_angstrom": [[11.399, 0.0, 0.0], [0.0, 11.399, 0.0], [0.0, 0.0, 11.399]], "sites_fractional": [["O", 0.4871, 0.6244, 0.814], ["O", 0.9954, 0.434, 0.3319], ["O", 0.4773, 0.8923, 0.903], ["O", 0.9139, 0.6786, 0.2102], ["Ga", 0.5596, 0.7663, 0.8465], ["O", 0.2786, 0.4359, 0.2754], ["O", 0.757, 0.9857, 0.5964], ["Ga", 0.0693, 0.2887, 0.846], ["Sc", 0.2678, 0.3241, 0.6427], ["Ga", 0.1293, 0.3982, 0.2435], ["O", 0.8871, 0.0823, 0.2708], ["Ga", 0.8294, 0.4855, 0.8857], ["Sc", 0.8601, 0.052, 0.4478], ["O", 0.9856, 0.0074, 0.5929], ["Ga", 0.4971, 0.7473, 0.5878], ["O", 0.2811, 0.4747, 0.5219], ["Ga", 0.9964, 0.4803, 0.6545], ["Sc", 0.709, 0.0463, 0.1895], ["Ga", 0.7597, 0.0935, 0.7241], ["Ga", 0.7666, 0.3255, 0.5651], ["O", 0.1129, 0.5941, 0.6505], ["O", 0.0454, 0.0371, 0.0923], ["O", 0.7858, 0.8783, 0.1788], ["O", 0.9107, 0.8751, 0.3965], ["Sc", 0.2208, 0.6382, 0.5062], ["Sc", 0.9357, 0.029, 0.9537], ["O", 0.09, 0.5217, 0.1423], ["O", 0.7834, 0.2318, 0.4263], ["O", 0.4111, 0.3717, 0.727], ["O", 0.6295, 0.1264, 0.8083], ["O", 0.5168, 0.067, 0.5797], ["Ga", 0.0435, 0.6805, 0.773], ["O", 0.1153, 0.8284, 0.7836], ["Sc", 0.6273, 0.5663, 0.3987], ["Sc", 0.6427, 0.3125, 0.3365], ["O", 0.9468, 0.8474, 0.9907], ["Sc", 0.4841, 0.0107, 0.7655], ["Sc", 0.2749, 0.8745, 0.2788], ["O", 0.7654, 0.4683, 0.3042], ["O", 0.228, 0.2655, 0.826], ["O", 0.8824, 0.4456, 0.5491], ["O", 0.7777, 0.6593, 0.4422], ["O", 0.9068, 0.3236, 0.1477], ["O", 0.6515, 0.7459, 0.9837], ["Ga", 0.2333, 0.8429, 0.6717], ["Sc", 0.2238, 0.0792, 0.8154], ["O", 0.3352, 0.7344, 0.6075], ["O", 0.8001, 0.0948, 0.034], ["O", 0.1428, 0.8443, 0.5304], ["O", 0.0658, 0.3371, 0.6817], ["Sc", 0.8202, 0.744, 0.0606], ["Sc", 0.1501, 0.0271, 0.4851], ["Sc", 0.5328, 0.7333, 0.1221], ["Sc", 0.1239, 0.8247, 0.9826], ["O", 0.1255, 0.8123, 0.165], ["Sc", 0.7368, 0.8036, 0.3436], ["O", 0.3921, 0.1173, 0.8842], ["O", 0.1804, 0.1432, 0.6305], ["O", 0.1119, 0.2417, 0.241], ["O", 0.6857, 0.5252, 0.8207], ["Ga", 0.9921, 0.7815, 0.5008], ["Ga", 0.0163, 0.1783, 0.6237], ["O", 0.3866, 0.8293, 0.1455], ["Ga", 0.6168, 0.9636, 0.5109], ["O", 0.6649, 0.3344, 0.6923], ["O", 0.5033, 0.5674, 0.0732], ["O", 0.1194, 0.6523, 0.9233], ["O", 0.5429, 0.0305, 0.1243], ["O", 0.7905, 0.3228, 0.9184], ["O", 0.6971, 0.9893, 0.3696], ["O", 0.4125, 0.2743, 0.0999], ["O", 0.8267, 0.5652, 0.0244], ["O", 0.8554, 0.2079, 0.6592], ["Ga", 0.1433, 0.5064, 0.9852], ["Ga", 0.8959, 0.9084, 0.6826], ["Ga", 0.4171, 0.1192, 0.4616], ["Sc", 0.8877, 0.4971, 0.1723], ["O", 0.3112, 0.0604, 0.1761], ["O", 0.6234, 0.6946, 0.2602], ["Ga", 0.6503, 0.2855, 0.8417], ["Sc", 0.937, 0.2523, 0.3128], ["O", 0.3183, 0.9711, 0.7098], ["Ga", 0.1561, 0.0987, 0.1906], ["O", 0.2427, 0.7101, 0.343], ["Ga", 0.3694, 0.4006, 0.4079], ["O", 0.9294, 0.557, 0.7808], ["O", 0.2893, 0.4421, 0.0005], ["O", 0.5071, 0.1808, 0.3391], ["Ga", 0.4562, 0.15, 0.1889], ["Sc", 0.3899, 0.9725, 0.0269], ["O", 0.5428, 0.3688, 0.9271], ["Ga", 0.8868, 0.5407, 0.4153], ["O", 0.2266, 0.96, 0.9511], ["O", 0.6381, 0.4079, 0.4937], ["Sc", 0.5532, 0.4738, 0.6779], ["O", 0.5327, 0.5963, 0.5513], ["O", 0.5661, 0.8427, 0.7017], ["O", 0.0351, 0.1323, 0.8411], ["O", 0.0254, 0.4073, 0.935], ["Sc", 0.4019, 0.4395, 0.1449], ["O", 0.1202, 0.9871, 0.3112], ["O", 0.9269, 0.7587, 0.6493], ["O", 0.8383, 0.9788, 0.8105], ["Ga", 0.7924, 0.2523, 0.066], ["Sc", 0.9698, 0.9274, 0.2168], ["Ga", 0.5634, 0.5344, 0.9273], ["O", 0.573, 0.8189, 0.4619], ["O", 0.3181, 0.9987, 0.4233], ["O", 0.0141, 0.1699, 0.4565], ["Sc", 0.09, 0.667, 0.2522], ["O", 0.5, 0.4396, 0.3146], ["O", 0.0303, 0.641, 0.4291], ["O", 0.3458, 0.2615, 0.4912], ["O", 0.6786, 0.2347, 0.1808], ["Sc", 0.3777, 0.3011, 0.912]]}, "structure_after_r2scan": {"lattice_angstrom": [[11.372, -0.176, 0.02], [-0.176, 11.392, 0.154], [0.02, 0.154, 11.414]], "sites_fractional": [["O", 0.4794, 0.6341, 0.8184], ["O", 0.9977, 0.4386, 0.3286], ["O", 0.4759, 0.8951, 0.9045], ["O", 0.915, 0.6748, 0.2098], ["Ga", 0.5587, 0.7727, 0.8502], ["O", 0.2812, 0.4397, 0.2722], ["O", 0.756, 0.9834, 0.6], ["Ga", 0.0716, 0.2876, 0.8437], ["Sc", 0.2681, 0.3232, 0.6399], ["Ga", 0.1305, 0.4023, 0.2401], ["O", 0.8868, 0.0842, 0.2725], ["Ga", 0.8185, 0.4918, 0.8828], ["Sc", 0.8598, 0.0509, 0.45], ["O", 0.9856, 0.0058, 0.5952], ["Ga", 0.4969, 0.7398, 0.5948], ["O", 0.2775, 0.4737, 0.5181], ["Ga", 0.9962, 0.4783, 0.6533], ["Sc", 0.7103, 0.0459, 0.1914], ["Ga", 0.7611, 0.0886, 0.7273], ["Ga", 0.7684, 0.322, 0.5645], ["O", 0.1125, 0.5959, 0.6512], ["O", 0.0442, 0.0439, 0.0936], ["O", 0.7871, 0.879, 0.1839], ["O", 0.9076, 0.8753, 0.4003], ["Sc", 0.2203, 0.6389, 0.5073], ["Sc", 0.9361, 0.0282, 0.9547], ["O", 0.0949, 0.5267, 0.1381], ["O", 0.7846, 0.2326, 0.4262], ["O", 0.4139, 0.3695, 0.7237], ["O", 0.6317, 0.1232, 0.8103], ["O", 0.5195, 0.0679, 0.5793], ["Ga", 0.0432, 0.6785, 0.7727], ["O", 0.1145, 0.8288, 0.7828], ["Sc", 0.6241, 0.5636, 0.3968], ["Sc", 0.6454, 0.3122, 0.3349], ["O", 0.9478, 0.8476, 0.9945], ["Sc", 0.4825, 0.0118, 0.7638], ["Sc", 0.2728, 0.8778, 0.2767], ["O", 0.7659, 0.469, 0.3019], ["O", 0.2292, 0.2635, 0.8239], ["O", 0.8833, 0.4453, 0.5467], ["O", 0.7751, 0.6564, 0.4405], ["O", 0.9108, 0.326, 0.1482], ["O", 0.652, 0.7546, 0.9864], ["Ga", 0.2336, 0.8415, 0.6702], ["Sc", 0.2227, 0.0773, 0.8127], ["O", 0.3338, 0.7343, 0.6087], ["O", 0.8024, 0.0967, 0.0338], ["O", 0.1418, 0.8446, 0.5306], ["O", 0.067, 0.3369, 0.6794], ["Sc", 0.8172, 0.7455, 0.0653], ["Sc", 0.15, 0.0279, 0.4851], ["Sc", 0.529, 0.7343, 0.1212], ["Sc", 0.1232, 0.8202, 0.9834], ["O", 0.1245, 0.8161, 0.1677], ["Sc", 0.731, 0.8053, 0.3493], ["O", 0.3921, 0.1174, 0.8809], ["O", 0.1811, 0.1446, 0.6288], ["O", 0.1154, 0.2449, 0.242], ["O", 0.6795, 0.5337, 0.8144], ["Ga", 0.9894, 0.7803, 0.5034], ["Ga", 0.0172, 0.176, 0.6245], ["O", 0.3837, 0.8294, 0.1444], ["Ga", 0.6149, 0.9604, 0.5162], ["O", 0.6737, 0.3348, 0.6959], ["O", 0.5067, 0.5667, 0.0706], ["O", 0.1204, 0.6506, 0.9215], ["O", 0.5426, 0.031, 0.1258], ["O", 0.7883, 0.3281, 0.9205], ["O", 0.6959, 0.99, 0.3728], ["O", 0.4136, 0.2709, 0.0986], ["O", 0.8255, 0.5687, 0.0208], ["O", 0.8567, 0.2046, 0.6579], ["Ga", 0.1488, 0.5045, 0.9829], ["Ga", 0.8933, 0.9047, 0.6855], ["Ga", 0.4187, 0.1212, 0.4634], ["Sc", 0.8889, 0.498, 0.1678], ["O", 0.3097, 0.0585, 0.1753], ["O", 0.6185, 0.6967, 0.2612], ["Ga", 0.6506, 0.2809, 0.8443], ["Sc", 0.9395, 0.253, 0.314], ["O", 0.3169, 0.9721, 0.7085], ["Ga", 0.157, 0.1035, 0.1907], ["O", 0.2416, 0.7125, 0.3444], ["Ga", 0.368, 0.4035, 0.4062], ["O", 0.9306, 0.5497, 0.7807], ["O", 0.2938, 0.4403, 0.9989], ["O", 0.509, 0.1795, 0.3377], ["Ga", 0.4576, 0.1475, 0.1896], ["Sc", 0.389, 0.9749, 0.0255], ["O", 0.5437, 0.368, 0.9226], ["Ga", 0.885, 0.5419, 0.4109], ["O", 0.2237, 0.96, 0.952], ["O", 0.638, 0.4036, 0.4948], ["Sc", 0.5592, 0.4646, 0.6705], ["O", 0.5297, 0.592, 0.5494], ["O", 0.563, 0.8459, 0.7013], ["O", 0.0337, 0.1302, 0.8354], ["O", 0.0345, 0.3998, 0.9378], ["Sc", 0.4053, 0.4355, 0.1431], ["O", 0.1184, 0.9904, 0.3129], ["O", 0.9238, 0.756, 0.6526], ["O", 0.8372, 0.973, 0.8134], ["Ga", 0.7979, 0.2527, 0.0663], ["Sc", 0.9691, 0.9303, 0.2201], ["Ga", 0.5554, 0.535, 0.9208], ["O", 0.5733, 0.8154, 0.4673], ["O", 0.3169, 0.0015, 0.4247], ["O", 0.015, 0.1706, 0.4569], ["Sc", 0.0903, 0.6659, 0.254], ["O", 0.5023, 0.4378, 0.313], ["O", 0.0271, 0.6433, 0.4306], ["O", 0.3504, 0.2627, 0.4915], ["O", 0.6836, 0.2336, 0.1825], ["Sc", 0.3772, 0.2991, 0.9109]]}, "run_times": ["r²SCAN and HSE06 on the channel's crystal in our DFT code (4 atoms): 11 s on 16 vCPUs (Intel Xeon).", "melt, quench and vibrations of the glass with PET-MAD, 6 runs (115 atoms): 1,742 to 2,979 s each on 4 vCPUs (AMD EPYC, Intel Xeon).", "r²SCAN relaxation of the glass in our DFT code, 6 runs (115 atoms): 110 to 466 s each on 16 vCPUs (AMD EPYC, Intel Xeon).", "levels of the glass in our DFT code, once with HSE06 and twice with dielectric-dependent PBE0, 6 runs (115 atoms): 327 to 579 s each on 16 vCPUs (AMD EPYC).", "melt and quench of the insulator on the channel with PET-MAD, 10 runs (297 atoms): 629 to 1,609 s each on 16 vCPUs (AMD EPYC, Intel Xeon).", "r²SCAN relaxation of the stack in our DFT code, 10 runs (387 atoms): 337 to 1,281 s each on 16 vCPUs (Intel Xeon)."]}